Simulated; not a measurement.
{"formula": "Li2C2", "space_group": "Immm", "property": "phonon spectrum", "method": {"name": "harmonic phonons by finite displacements in r²SCAN", "program": "The DFT code for the forces and phonopy 4.13 for the interpolation, with our own scripts for the force constants and sums", "known_error": "In our tests of r²SCAN on insulators without moments, the highest optical frequency at Γ, without any longitudinal shift, was typically 1.3% from the measured one (91 crystals) and the entropy at 298 K 1.2% (62), with nine in ten within about 6 and 4%, but one soft polar mode was 30% too low."}, "notes": ["The force constants are from frozen waves at 30 distinct wavevectors, on a superlattice that is at least 17 Å across.", "The LO–TO splitting is from Born charges and ε∞ found by perturbation theory with r²SCAN.", "The sums over the modes are given whether or not the crystal survives to each temperature, and leave out anharmonicity and thermal expansion.", "An instability between the calculated wavevectors could be missed, as could a weak one to a uniform strain.", "The Debye temperature is that of a Debye spectrum with the same mean frequency, and can lie far from the usual one, which rests on the sound waves.", "The dispersion's lines are in the reciprocal axes of the conventional cell, and run from Γ up to the wave that doubles the primitive cell. A point with * is interpolated, which is least sure for the lowest branches, and can make a real mode imaginary. At ζ = 0 the longitudinal modes have their shift for that direction.", "Wavevectors q are in the reciprocal axes of the conventional cell.", "The remaining notes are on the crystal's structure and ground state.", "The gap in r²SCAN is typically 20 to 30% too narrow, by our tests."], "values": {"has_imaginary_modes": false, "highest_frequency_cm-1": 1936, "optical_frequencies_at_gamma_cm-1": [297, 311, 343, 364, 366, 406, 420, 460, 1930], "frequencies_at_zone_boundary_cm-1": {"q = (1/2, 0, 1/2)": [137, 178, 234, 315, 350, 359, 375, 380, 384, 428, 435, 1932], "q = (0, 1/2, 1/2)": [155, 207, 244, 247, 332, 335, 369, 374, 388, 440, 471, 1931], "q = (0, 0, 1)": [204, 206, 249, 250, 282, 283, 323, 334, 344, 453, 537, 1936], "q = (1/2, 1/2, 0)": [229, 232, 260, 280, 288, 315, 332, 360, 395, 473, 504, 1930]}, "dispersion_cm-1": {"(ζ, 0, 0)": {"ζ = 0": [0, 0, 0, 297, 311, 343, 364, 406, 420, 460, 542, 1930], "ζ = 1/4": [80, 105, 167, 284, 314, 344, 355, 393, 425, 449, 529, 1930], "ζ = 1/2": [144, 199, 252, 280, 306, 336, 336, 365, 421, 437, 497, 1932], "ζ = 3/4": [187, 218, 255, 283, 301, 307, 320, 342, 359, 448, 512, 1934], "ζ = 1": [204, 206, 249, 250, 282, 283, 323, 334, 344, 453, 537, 1936]}, "(0, ζ, 0)": {"ζ = 0": [0, 0, 0, 297, 311, 343, 364, 366, 406, 460, 535, 1930], "ζ = 1/4": [63, 68, 184, 300, 301, 326, 349, 379, 401, 460, 517, 1931], "ζ = 1/2": [130, 131, 279, 306, 310, 310, 319, 380, 384, 429, 505, 1932], "ζ = 3/4": [182, 201, 258, 274, 293, 300, 313, 356, 360, 436, 525, 1934], "ζ = 1": [204, 206, 249, 250, 282, 283, 323, 334, 344, 453, 537, 1936]}, "(0, 0, ζ)": {"ζ = 0": [0, 0, 0, 297, 311, 343, 366, 406, 420, 460, 527, 1930], "ζ = 1/4*": [59, 71, 122, 287, 315, 334, 360, 391, 432, 437, 528, 1931], "ζ = 1/2": [119, 136, 228, 261, 314, 323, 339, 371, 381, 440, 532, 1933], "ζ = 3/4*": [168, 196, 233, 292, 296, 297, 317, 339, 347, 449, 536, 1935], "ζ = 1": [204, 206, 249, 250, 282, 283, 323, 334, 344, 453, 537, 1936]}}, "density_of_states": {"bin_width_cm-1": 100, "percent_of_modes": [1, 11, 23, 36, 16, 4, 0, 0, 0, 0, 0, 0, 0, 0, 0, 0, 0, 0, 0, 8]}, "mean_frequency_cm-1": 457, "mean_frequency_by_element_cm-1": {"Li": 360, "C": 555}, "debye_temperature_of_the_mean_frequency_K": 877, "widest_gap_cm-1": 1388, "branch_groups": [{"branches": 11, "range_cm-1": [0, 542], "kinetic_energy_percent": {"Li": 55, "C": 45}}, {"branches": 1, "range_cm-1": [1930, 1936], "kinetic_energy_percent": {"C": 100}}], "zero_point_energy_meV_per_atom": 85.0, "vibrational_free_energy_meV_per_atom": {"50 K": 85, "100 K": 84, "200 K": 78, "298 K": 65, "600 K": -11, "1000 K": -165}, "vibrational_entropy_J_per_K_mol_atoms": {"50 K": 0.3, "100 K": 2.5, "200 K": 9.7, "298 K": 16.4, "600 K": 30.8, "1000 K": 42.5}, "isochoric_heat_capacity_J_per_K_mol_atoms": {"50 K": 1.1, "100 K": 6.0, "200 K": 14.8, "298 K": 18.6, "600 K": 22.1, "1000 K": 23.6}, "isochoric_specific_heat_at_298_K_J_per_g_K": 1.96, "mean_on_site_force_constant_N_per_m": {"Li": 57, "C": 491}, "rms_displacement_along_one_axis_at_298_K_Å": {"Li": 0.12, "C": 0.107}, "rms_displacement_along_one_axis_at_0_K_Å": {"Li": 0.087, "C": 0.07}, "rms_displacement_by_axis_at_298_K_Å": {"Li": {"a": 0.131, "b": 0.116, "c": 0.114}, "C": {"a": 0.109, "b": 0.093, "c": 0.118}}}, "measured": ["The measured highest Raman-active phonon that isn't an LO mode is 1872 cm⁻¹, at room temperature, by Raman scattering, on a powder (Konar, thesis, 2012).", "A measured frequency includes anharmonicity, which a harmonic one leaves out, and a mode that the measurement doesn't see can lie higher.", "Measured: heat capacity 17.8 J/(K·mol of atoms).", "Measured: heat capacity 17 cal/(mol K).", "Measured: standard entropy 58.6 J/(mol K), or 14.7 J/(K·mol of atoms) (298 K).", "Measured: standard entropy 58.6 J/(mol K) (298 K).", "Measured: standard entropy 14 cal/(mol K), or 14.6 J/(K·mol of atoms)."], "structure": {"cell": {"a": 3.611, "b": 4.822, "c": 5.358}, "sites": [["Li", "4i", 0, 0, 0.2387], ["C", "4g", 0, 0.3705, 0]], "relaxed_in": "r²SCAN", "starting_structure": "a measured one from the Crystallography Open Database"}, "ground_state": {"method": "r²SCAN", "program": "dft", "energy_above_hull_meV_per_atom": 11, "magnetic_order": "none"}, "notes_on_the_results": {"notes": ["The optical frequencies at Γ are without the shift of the longitudinal modes, which takes none above the highest.", "The zone's boundary is listed only where a wave doubles the cell. The softest mode there has 71% of its kinetic energy on C and 29% on Li, and moves the atoms mostly along b. C moves furthest."]}, "run_times": {"this_property": ["r²SCAN single point, 45 runs: from 5 s (4 atoms, 384 k-points) to 18 s (16 atoms, 96 k-points) on 4 vCPUs (AMD EPYC), summing to 9.2 min.", "r²SCAN single point, 83 runs (32 atoms, 48 k-points): 7 to 18 s each on 16 vCPUs, summing to 15 min.", "r²SCAN DFPT permittivity and Born charges with their ground state (4 atoms, 256 k-points, further k-points of its own for the field's response): 7 s on 4 vCPUs (AMD EPYC).", "phonopy, phonon spectrum and thermal properties from given force constants (4 atoms): 4 s on 4 vCPUs (AMD EPYC).", "phonopy, phonon density of states from given force constants (4 atoms): 3 s on 4 vCPUs (AMD EPYC).", "phonopy, phonon dispersion from given force constants (4 atoms): 3 s on 4 vCPUs (AMD EPYC).", "Together these used 4.5 vCPU-hours."]}}